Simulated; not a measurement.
{"formula": "HfNiRhPd", "space_group": "Pmmm", "property": "magnetic moments under pressure", "method": {"name": "r²SCAN, from cells of slightly less and more volume with the shape and atoms relaxed, at 0 K", "program": "dft", "known_error": "In our tests of r²SCAN on three strongly magnetic metals, the net moment's fall with pressure was within 12% of the measured one in two of them, but three times too small in YFe₂, and in 29 crystals whose d ln m/d ln V was 1 or more, another meta-GGA found no magnetic order in half, and typically differed by a factor of two in the rest."}, "notes": ["The values leave out spin–orbit coupling.", "The remaining notes are on the crystal's structure and ground state.", "r²SCAN can give a metal moments that are too large, or that the real one lacks, and can choose the wrong order."], "structure": {"cell": {"a": 3.795, "b": 3.831, "c": 4.002}, "sites": [["Hf", "1a", 0, 0, 0], ["Ni", "1g", 0, 0.5, 0.5], ["Rh", "1f", 0.5, 0.5, 0], ["Pd", "1d", 0.5, 0, 0.5]], "relaxed_in": "r²SCAN", "starting_structure": "a calculated one from the Alexandria database"}, "values": {"log_moment_slope_with_log_volume": 1.68, "hydrostatic_bulk_modulus_GPa": 206}, "ground_state": {"method": "r²SCAN", "program": "dft", "energy_above_hull_meV_per_atom": 27, "magnetic_order": "ferromagnetic"}, "notes_on_the_results": {"notes": ["With 2% less and more volume (steps of 0.02 in ln V), and the shape and atoms relaxed, in the same magnetic order, the pressure changes by +4.31 and −3.92 GPa, which is a bulk modulus of 206 GPa. Each 1% of volume changes a by 0.28%, b by 0.35% and c by 0.38%.", "The integral of the spin density's size, which is 0.26 μB per atom, changes by −3.33% when squeezed and by +3.40% when stretched, so d ln m/d ln V is 1.68. The net moment changes by −0.011 and +0.011 μB per formula unit."]}, "run_times": {"this_property": ["r²SCAN relaxation in a fixed cell, 6 runs (4 atoms, 3,718 k-points, spin-polarised, 1 step): 14 to 35 s each on 16 vCPUs, summing to 2.6 min."]}}